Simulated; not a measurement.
{"formula": "Ca3AlAs3", "space_group": "Cmce", "property": "Bader charges", "method": {"name": "r²SCAN+rVV10, with Bader's analysis of the density", "program": "our DFT code", "known_error": "In our tests on over 100 crystals, our DFT code's and VASP's mean charges of an element differed by 0.01 e in the median, and by about 0.3 e at most, in perchlorates, where our DFT code's match a calculation with all the electrons."}, "notes": ["A Bader charge is not an oxidation state: in a salt it's usually smaller, and in an alloy it also counts how the atoms share the space.", "Our own script averages the atoms' charges, and gives any maximum of the density on a bond between two like atoms of a non-metal or metalloid to those atoms.", "The remaining notes are on the crystal's structure and ground state.", "The gap in r²SCAN+rVV10 is typically 20 to 30% too narrow, by our tests."], "caution": "The crystal's structure or ground state is in some doubt; see the notes after the results.", "structure": {"cell": {"a": 18.314, "b": 6.319, "c": 12.086}, "sites": [["Ca", "8f", 0, 0.1757, 0.1501], ["Ca", "16g", 0.1781, 0.1866, 0.8684], ["Al", "8d", 0.4138, 0, 0], ["As", "8f", 0, 0.2193, 0.3925], ["As", "16g", 0.1606, 0.2166, 0.6228]], "relaxed_in": "r²SCAN+rVV10", "starting_structure": "a guess, made by putting other elements into another crystal's structure, and relaxing or resizing it with learned potentials"}, "values": {"mean_charges_e": {"Ca": 1.44, "Al": 1.97, "As": -2.1}, "mean_basin_volumes_Å3": {"Ca": 14.8, "Al": 6.9, "As": 41.2}}, "ground_state": {"method": "r²SCAN+rVV10", "program": "our DFT code", "energy_above_hull_meV_per_atom": 27, "magnetic_order": "none"}, "notes_on_the_results": {"notes": ["The remaining notes are on the crystal's structure and ground state.", "The crystal lies 27 meV per atom above another structure of this formula, one from the Materials Project in space group Pnma."]}, "run_times": {"this_property": ["Our DFT code, r²SCAN+rVV10 single point with Bader charges (28 atoms, 60 k-points): 28 s on 16 vCPUs (AMD EPYC)."]}}